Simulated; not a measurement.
{"film": "Ru", "face": "Ru(0001)", "precursor": "Ru(CH2CHCHCH2)(CO)3", "co_reactants": ["(CH3)3CNH2"], "about": "A calculated cycle of thermal atomic layer deposition (ALD), in growth on one face of the film itself, so it says nothing of nucleation on another material. Its values are calculated, and use a measurement only where they say so. The precursor and the process may never have been tried, and volatility wasn't calculated. * marks an adsorbed species, (g) a gas and (s) a solid. Formulas show which atoms are joined, and no multiple bonds.", "caveat": "In rev-vdW-DF2's tests of this slab with Cl, CO and an adatom, a finer k-mesh than the energies' moved an energy of adsorption by up to 0.01 eV (0.5%), a wider cell (where the site was the same) by 0.01 eV (0.6%), and more held layers by 0.07 eV (3.3%), where the percentages are of those energies' mean size.", "series": ["Thermal ALD on Ru(0001) with (CH3)3CNH2, in which the metal's precursor changes", "Thermal ALD on Ru(0001) from Ru(CH2CHCHCH2)(CO)3, in which the co-reactant changes", "Thermal ALD from Ru(CH2CHCHCH2)(CO)3 and (CH3)3CNH2, in which the film or its face changes"], "conditions": "Ru(CH2CHCHCH2)(CO)3 at 10 Pa for 2 s, then (CH3)3CNH2 at 100 Pa for 10 s, each followed by 5 s in vacuum.", "method": {"slab": "The slab was cut from the crystal at rev-vdW-DF2's lattice (a = 2.711, c = 4.276 Å), and is 6.4 Å thick, with its lowest 50% of atoms held.", "dft": "Plane-wave PAW DFT in our DFT code. Each adsorbed fragment and each step was calculated alone on a slab about 11 to 14 Å wide. Learned potentials proposed poses and paths, and rev-vdW-DF2 gave the structures and the adsorbates' harmonic vibrations. r²SCAN+rVV10, optB88-vdW and RPBE are single points on those. optB88-vdW is close kin to rev-vdW-DF2, so their agreement shows little. RPBE has no dispersion, and can leave a molecule unbound on those structures, which acts as a false barrier to its landing, so its kinetics means little for bulky precursors.", "network": "The steps were listed by rule: the loss of each ligand, the scissions of small fragments, chosen transfers of H and of ligands, and the ways to volatile products. A step outside that list may be faster. A metal complex or silane that any of our cycles doses is taken only in the pose in which it lands, even where a step makes it on the face. Some have a form that is lower by 0.2 to about 2 eV, so such a step can be far too slow. A larger ligand breaks down only by the one or two routes that a rough search with the learned potential PET-MAD found easiest, and takes H in one order. That choice matters: for one Ru precursor, adding other cycles' carbon fragments cut the growth 7 to 600 times, and the precursor's own deposition thousands of times.", "rates": "Harmonic transition-state theory, on the adsorbates' own modes less a saddle's lowest, with those under 50 cm⁻¹ raised to that, and ideal gases with their full entropy. There's no tunnelling, and equivalent paths count once. Diffusion and a molecule's landing in its adsorbed state are assumed to have no barrier. An atom joins or leaves a solid, with no barrier, as a bare adatom. On a flat face a lone one usually lies well above the solid, so the last ligand may leave more easily at a real step or island. A metal atom can also do so with one of the face's O, as at a kink, and in a further run with one halogen. Either can give etching, which may or may not be real. Where DFT's layers of a compound film's own elements, or of Al or Zn, gather into islands, atoms also pass straight between those and the solids, which can speed etching as well as growth, though a step's values are a lone adatom's. Other atoms first have to leave theirs.", "simulation": "Our own mean-field rate equations, with 15 sites a nm² and nothing fitted to measurements, ran from the clean face for up to 100 cycles. Residues can go on building up for thousands, so even a growth that isn't marked as still changing may later fall, or stop. By-products never return, one with a metal, Si or B but no C or H leaves no faster than its vapour pressure in that functional allows (where it isn't also a reactant, and the calculated solids and 100 Pa of O2 can make it up; RPBE's is often many powers of ten above the others', and can give false etching), and the face keeps its structure. In a cycle, residues stay on top and block the face, and a solid that their chemical potentials favour is only noted. The precursor was also run by itself, on the steps that all its cycles on this face share, and once more with its metal's carbides, nitrides, oxides and phosphides free to grow and one atomic layer of the film within reach. Any carbon of its own can also become graphite, with no barrier, in a third such run, and in no other. In those three its own O, and its N except on a nitride, are crowded as its other fragments are. No other solid has a surface of its own, so the model can miss the growth of an oxide that ends a real window. The cycles ended sooner only where they repeated exactly, or were very slow to integrate. Any others are marked as still changing if their deposit varied by over 5% plus 0.005 atoms a nm² in the last 30, unless they swing. A swing's mean can depend on the time steps. Bare foreign adatoms that are under 1e-20 a site name no solid, unless the face also holds islands of them, or bare carbon chains.", "crowding": "A fragment's binding weakens as in DFT's layers of it, or of one with the same two or more atoms other than H, and steeply beyond the densest, which a small cell can make too sharp for a large ligand. Any other, and NH3, is raised by the layer's spreading pressure times its van der Waals footprint, and if it's volatile by at most its binding. Any attraction in DFT's layers is left out, unless single atoms gather into islands. A gas with a calculated vapour pressure counts as volatile above 1e-4 Pa, a sharp switch that can itself start or stop the growth. Only this cycle's own layers lend their curves, so another cycle on this face may crowd the same fragment differently. A molecule that may lie on top of the layer takes almost no room, so one that evaporates slowly can pile up past a layer. A metal complex's saddle is raised as its reactants are, and any other by the mean of its two sides. There are no hydrogen bonds between unlike species, so NH3 and H2O are hindered too much. In 5678 of our rev-vdW-DF2 calculations of a fragment or a saddle in a layer of another, made after this rule was chosen, the mean rise was 0.52 eV, and 0.80 eV by this rule, whose mean error was 0.50 eV (77% of the rises' mean size). 40% of those layers were of O, CO, Cl or F, and 75% on pure metals. A full layer can jam, since a step's products need their whole size in it, which can give a false lack of growth. Growth can be very sensitive to those sizes: making one residue 7% smaller cut one cycle's a hundredfold, and giving fragments that differ only in H their own sizes, in place of one, moved some onsets by over 200 K, in several functionals alike. The model also assumes that H crowds only H, that bare metal atoms crowd only each other, that a co-reactant's own O, N, halogen, Si, B, Al or Zn species crowd only each other (but for O beside a halide or oxide precursor), and that all the rest crowd each other. In DFT's layers those groups do crowd each other. The assumption stands in for a real layer's defects and for reactions on top of it, so the groups' amounts can add up to more than a real face holds. One further run has a single group. Where a layer was calculated in two cells, and its lone fragment binds more strongly in the wider one than in the narrower, that gain is left out, as is any smaller repulsion."}, "checks_against_measurements": ["This model missed our pass mark against published processes (70% of each outcome right, and temperatures within 50 K, better than guessing their median and 75% in order). So did an earlier version, whose cases guided its changes. It ran at its own doses, on flat faces, and is fitted to no case, but wasn't built blind to any. Growth counted, self-limited or not, at any temperature that the paper tried, unless one foreign solid stayed favoured. The figures are rev-vdW-DF2's. Its new cases are too few for a pass. Of 6 processes that grew the metal, it grew it in 3, but all of those are just old cases with one more dose. In 6 that grew an oxide or a nitride, it grew no metal, but nothing else either. For 7 precursors, its temperatures of decomposition were a mean 219 K from the published ones (42% of the absolute temperature; +162 K with its sign), or 120 K (23%; +40 K) if their carbon can become graphite, against 85 K for guessing their median. Many of the published ones are only upper bounds, and one is disputed. On the old cases, which are no test of the changes, it grew the metal in 19 of the 24 that did (RPBE in 4, and rev-vdW-DF2 in 2 if every adsorbate crowds every other), and wrongly in 3 of the 11 that didn't. It was off by 78 K (16%; +58 K) in 18 lowest reported temperatures of growth, against 47 K for guessing, and by 267 K (50%; +255 K) in 8 of decomposition, or 126 K (24%; +37 K) with graphite, against 86 K. Temperatures outside 50 to 650 °C count as those ends, and without graphite 9 of the 15 precursors didn't decompose below 650 °C. Most of the processes that grew the metal burn the ligands of Ru, Rh or Ir, and none confirms the model's growth from a chloride, or of a silicide or an aluminide.", "Against the tabulated enthalpies of 26 whole reactions of 12 precursors (halides, carbonyls and RuO₄), for each molecule of precursor, the mean absolute error was 1.57 eV (47% of the mean size) in rev-vdW-DF2, 1.59 (47%) in r²SCAN+rVV10, 1.94 (57%) in optB88-vdW and 1.76 (52%) in RPBE. Every one was too far uphill in every method, so the methods' spread doesn't show this error. VASP repeated three of them in all but RPBE, and was a further 0.05 to 0.36 eV uphill (2% to 13% of the error). In rev-vdW-DF2, 93 differences between them of over 0.3 eV (5.1 on average) were 15% off, and 95% had the right sign. So rev-vdW-DF2 missed our pass mark (0.5 eV and 15%). For 3 that burn two precursors' ligands, the mean absolute error was 5.53 eV (8.9% of the mean size) in rev-vdW-DF2, 4.46 (7.1%) in r²SCAN+rVV10, 5.67 (9.1%) in optB88-vdW and 4.88 (7.8%) in RPBE. So rev-vdW-DF2 missed our pass mark (the same).", "Against 15 barriers of small molecules on Ru, Rh, Ir and NiAl, derived from measurements (three are those of functionals that match molecular beams, one of them RPBE), the mean absolute error was 0.41 eV (46% of the mean size) in rev-vdW-DF2, 0.50 (55%) in r²SCAN+rVV10, 0.35 (39%) in optB88-vdW and 0.16 (18%) in RPBE. On average rev-vdW-DF2 put the 7 from the gas 0.56 eV (77%) too low, the 5 splittings on the surface 0.29 eV (31%) too low and the 3 recombinations 0.28 eV (22%) too high. In rev-vdW-DF2, 29 differences between them of over 0.2 eV (0.87 on average) were 58% off, and 86% had the right sign. So rev-vdW-DF2 missed our pass mark (0.2 eV and 25%, with differences under 50% off and 85% right in sign). RPBE met it. Trends between faces are barely tested. No measured case had a halogen, a precursor or a large ligand, or was on Mo or a silicide.", "Against 9 binding energies of H, O and small molecules on Ru, Rh and Ir, derived from measurements, the mean absolute error was 0.33 eV (29% of the mean size) in rev-vdW-DF2, 0.49 (43%) in r²SCAN+rVV10, 0.33 (29%) in optB88-vdW and 0.29 (25%) in RPBE. In rev-vdW-DF2, all of them were too strong. RPBE's error is mostly that of NH₃ and two alkanes, which it binds too weakly or not at all. In rev-vdW-DF2, 7 differences between them of over 0.2 eV (0.61 on average) were 25% off, and 100% had the right sign. So rev-vdW-DF2 missed our pass mark (0.2 eV and 25%, with differences under 50% off and 85% right in sign). Trends between faces are barely tested. No measured case had a halogen, a precursor or a large ligand, or was on Mo or a compound."], "this_network": {"fragments": 95, "steps": {"with a saddle": 147, "with no saddle on their lowest proposed path": 2, "with an estimated top": 1}, "layers": 17}, "how_steps_are_given": "Each functional's list is the reaction energy and the barrier (electronic, in eV), and log10 of the rate constant per second at 200, 300 and 400 °C. All are for the bare face, and count from reactants that lie apart, so crowding changes them. A rate is the constant times each reactant's coverage, and a landing's is for one site at its dose's pressure. The bonds and the prefactor are rev-vdW-DF2's, and the prefactor goes with the electronic barrier at 300 °C. The lists of fastest steps rank only scissions, chosen transfers and desorption, and not additions or most other reverse steps, which may be faster.", "cycle": {"simulation": "rev-vdW-DF2's at 400 °C", "outcome": "no growth of Ru, with solid C favoured", "route": "A closed route for one unit of film, which doesn't run at any useful rate. It's pieced together from the commonest steps in any of that simulation's cycles, with a preference for taking up a co-reactant and for ordinary by-products. It builds more of a large ligand than it takes up, by running that ligand's breakdown backwards. That is unlikely to be real, as the listed steps can make few other large molecules.", "net": {"reaction": "Ru(CH2CHCHCH2)(CO)3(g) + 3/8 (CH3)3CNH2(g) → Ru(s) + 11/8 CH2CHCHCH2(g) + 3/8 CH3CCH(g) + 3/2 CO2(g) + 3/8 HCN(g)", "electronic energy, and free energy at 200, 300 and 400 °C with each gas at 1 bar, in eV": {"rev-vdW-DF2": [1.32, -0.34, -0.66, -0.97], "r²SCAN+rVV10": [1.54, -0.12, -0.44, -0.75], "optB88-vdW": [1.33, -0.33, -0.65, -0.97], "RPBE": [1.03, -0.63, -0.95, -1.27]}, "agreement": "The functionals agree on the sign at 300 °C, where they differ by up to 0.51 eV, or 76% of its mean size.", "by_other_methods": {"about": "Enthalpy at 298 K, partly from measurement. The gases and the solid's free atoms are in each method, in Gaussians, with rev-vdW-DF2's vibrations. The atoms condense by their elements' measured enthalpies of sublimation (CRC Handbook, 2000), and a compound forms from its elements in rev-vdW-DF2. It has no spin–orbit coupling, whose lowering of a heavy atom would put deposition further downhill. No rate or simulation uses it. Against the tabulated enthalpies of 12 reductions of gaseous halides and oxides by H₂, the mean absolute error was 0.46 eV (20% of the mean size) in ωB97M-V, 0.55 (23%) in ωB97M(2) and 0.35 (15%) in CCSD(T). So ωB97M-V missed our pass mark (0.5 eV and 15%). On the 26 reactions by which the slabs' methods were checked, the mean absolute error was 0.72 eV (21% of the mean size) in ωB97M-V, 0.85 (25%) in ωB97M(2) and 0.32 (9.4%) in CCSD(T). On the 3 that burn ligands, the mean absolute error was 1.68 eV (2.7% of the mean size) in ωB97M-V, 1.68 (2.7%) in ωB97M(2) and 0.32 (2.1%) in CCSD(T) (on the 1 that gave a value). No scored case had Rh or Ir.", "enthalpy_at_25_°C_eV": {"CCSD(T)": 1.36, "ωB97M-V": 0.84, "ωB97M(2)": 1.75}}}, "doses": [{"dose": "Ru(CH2CHCHCH2)(CO)3", "sum": "Ru(CH2CHCHCH2)(CO)3(g) + 9/4 CCHC* → Ru(s) + 11/8 CH2CHCHCH2(g) + 3/2 CO2(g) + 27/8 C2*", "steps": [{"step": "Ru(CH2CHCHCH2)(CO)3(g) → Ru(CH2CHCHCH2)(CO)3*", "rev-vdW-DF2": [-4.23, 0.0, 3.7, 3.7, 3.6], "r²SCAN+rVV10": [-4.88, 0.0, 3.7, 3.7, 3.6], "optB88-vdW": [-4.0, 0.0, 3.7, 3.7, 3.6], "RPBE": [-1.61, 0.0, 3.7, 3.7, 3.6]}, {"step": "Ru(CH2CHCHCH2)(CO)3* → Ru(CO)3* + CH2CHCHCH2*", "rev-vdW-DF2": [-0.12, 0.32, 9.9, 10.5, 10.9], "r²SCAN+rVV10": [-0.14, 0.38, 9.2, 10.0, 10.5], "optB88-vdW": [-0.05, 0.28, 10.3, 10.8, 11.2], "RPBE": [-0.18, 0.3, 10.1, 10.6, 11.0], "bonds_at_the_saddle": "Ru–C 2.33 Å", "log10_prefactor": 13.3}, {"step": "Ru(CO)3* → Ru(CO)2* + CO*", "note": "Its top isn't a converged saddle, but is held where a learned potential's was.", "rev-vdW-DF2": [-0.11, 0.21, 11.0, 11.3, 11.6], "r²SCAN+rVV10": [-0.18, 0.24, 10.7, 11.1, 11.4], "optB88-vdW": [-0.08, 0.23, 10.8, 11.2, 11.5], "RPBE": [-0.05, 0.26, 10.4, 10.9, 11.2], "log10_prefactor": 13.2}, {"step": "Ru(CO)2* → Ru(CO)* + CO*", "rev-vdW-DF2": [0.18, 0.41, 9.1, 9.9, 10.5], "r²SCAN+rVV10": [0.25, 0.51, 8.0, 9.0, 9.7], "optB88-vdW": [0.07, 0.33, 10.0, 10.6, 11.1], "RPBE": [-0.23, 0.13, 12.1, 12.4, 12.6], "bonds_at_the_saddle": "Ru–O 3.27 Å", "log10_prefactor": 13.5}, {"step": "CCHC* → CHC* + C*", "times": "15/8", "rev-vdW-DF2": [-0.33, 0.91, 4.3, 5.9, 7.1], "r²SCAN+rVV10": [-0.47, 0.86, 4.7, 6.3, 7.4], "optB88-vdW": [-0.3, 0.95, 3.9, 5.6, 6.8], "RPBE": [-0.27, 0.96, 3.7, 5.5, 6.7], "bonds_at_the_saddle": "C–C 1.90 Å", "log10_prefactor": 13.9}, {"step": "Ru(CO)* → Ru* + CO*", "rev-vdW-DF2": [-0.19, 0.27, 10.0, 10.5, 10.9], "r²SCAN+rVV10": [-0.21, 0.27, 9.9, 10.5, 10.8], "optB88-vdW": [-0.22, 0.26, 10.1, 10.5, 10.9], "RPBE": [-0.22, 0.31, 9.6, 10.2, 10.6], "bonds_at_the_saddle": "Ru–C 2.84 Å", "log10_prefactor": 12.9}, {"step": "CO* → C* + O*", "times": "3/2", "rev-vdW-DF2": [-0.25, 2.03, -8.7, -5.1, -2.5], "r²SCAN+rVV10": [-0.44, 2.07, -9.1, -5.4, -2.8], "optB88-vdW": [-0.18, 2.13, -9.8, -5.9, -3.2], "RPBE": [0.21, 2.42, -12.9, -8.5, -5.4], "bonds_at_the_saddle": "C–O 1.77 Å", "log10_prefactor": 12.8}, {"step": "CO* + O* → CO2*", "times": "3/2", "rev-vdW-DF2": [1.39, 1.67, -4.9, -1.8, 0.4], "r²SCAN+rVV10": [1.45, 1.85, -6.7, -3.3, -0.9], "optB88-vdW": [1.46, 1.68, -5.0, -1.9, 0.3], "RPBE": [1.5, 1.68, -4.9, -1.8, 0.3], "bonds_at_the_saddle": "O–C 1.69 Å", "log10_prefactor": 12.9}, {"step": "CO2* → CO2(g)", "times": "3/2", "rev-vdW-DF2": [0.5, 0.5, 10.9, 11.8, 12.4], "r²SCAN+rVV10": [0.74, 0.74, 8.3, 9.7, 10.6], "optB88-vdW": [0.45, 0.45, 11.4, 12.2, 12.8], "RPBE": [-0.37, 0.0, 13.0, 13.1, 13.1], "log10_prefactor": 16.2}, {"step": "Ru* → Ru(s)", "reaction_energy_eV": {"rev-vdW-DF2": -1.34, "r²SCAN+rVV10": -1.37, "optB88-vdW": -1.26, "RPBE": -1.24}}, {"step": "CH2CHCHCH2* → CH2CHCHCH2(g)", "times": "11/8", "rev-vdW-DF2": [2.5, 2.5, -8.7, -4.0, -0.8], "r²SCAN+rVV10": [2.91, 2.91, -13.0, -7.6, -3.8], "optB88-vdW": [2.27, 2.27, -6.2, -2.0, 1.0], "RPBE": [1.01, 1.01, 7.2, 9.1, 10.4], "log10_prefactor": 18.0}, {"step": "CHC* → C2* + H*", "times": "27/8", "rev-vdW-DF2": [0.48, 1.31, 0.7, 2.9, 4.5], "r²SCAN+rVV10": [0.42, 1.31, 0.7, 2.9, 4.5], "optB88-vdW": [0.52, 1.35, 0.3, 2.6, 4.2], "RPBE": [0.55, 1.37, 0.0, 2.4, 4.0], "bonds_at_the_saddle": "C–H 1.60 Å", "log10_prefactor": 14.4}, {"step": "CCHC* + H* → CHCHC*", "times": "3/8", "rev-vdW-DF2": [-0.09, 0.56, 7.3, 8.3, 9.1], "r²SCAN+rVV10": [-0.06, 0.6, 6.9, 8.0, 8.8], "optB88-vdW": [-0.17, 0.56, 7.3, 8.4, 9.1], "RPBE": [-0.14, 0.56, 7.3, 8.4, 9.1], "bonds_at_the_saddle": "C–H 1.67 Å", "log10_prefactor": 13.3}, {"step": "C* + H* → CH*", "times": "15/8", "rev-vdW-DF2": [-0.05, 0.79, 4.9, 6.4, 7.5], "r²SCAN+rVV10": [0.04, 0.86, 4.2, 5.8, 7.0], "optB88-vdW": [-0.11, 0.79, 5.0, 6.4, 7.5], "RPBE": [-0.12, 0.78, 5.1, 6.6, 7.6], "bonds_at_the_saddle": "C–H 1.62 Å", "log10_prefactor": 13.4}, {"step": "CHCHC* + CH* → CHCHCHC*", "times": "3/8", "rev-vdW-DF2": [0.01, 0.84, 3.6, 5.2, 6.4], "r²SCAN+rVV10": [0.1, 0.97, 2.2, 4.1, 5.4], "optB88-vdW": [0.03, 0.88, 3.3, 4.9, 6.1], "RPBE": [0.0, 0.85, 3.6, 5.2, 6.3], "bonds_at_the_saddle": "C–C 1.91 Å", "log10_prefactor": 12.6}, {"step": "CHCHCHC* + H* → CHCHCHCH*", "times": "3/8", "rev-vdW-DF2": [0.36, 0.6, 6.9, 8.0, 8.8], "r²SCAN+rVV10": [0.41, 0.63, 6.5, 7.7, 8.6], "optB88-vdW": [0.34, 0.6, 6.8, 8.0, 8.8], "RPBE": [0.34, 0.6, 6.9, 8.1, 8.9], "bonds_at_the_saddle": "C–H 1.58 Å", "log10_prefactor": 13.3}, {"step": "CHCHCHCH* + H* → CH2CHCHCH*", "times": "3/8", "rev-vdW-DF2": [0.45, 0.77, 4.5, 6.0, 7.1], "r²SCAN+rVV10": [0.52, 0.8, 4.2, 5.7, 6.8], "optB88-vdW": [0.28, 0.76, 4.6, 6.1, 7.1], "RPBE": [0.29, 0.75, 4.7, 6.1, 7.2], "bonds_at_the_saddle": "C–H 1.46 Å", "log10_prefactor": 12.8}, {"step": "CH2CHCHCH* + H* → CH2CHCHCH2*", "times": "3/8", "rev-vdW-DF2": [0.31, 0.65, 6.0, 7.2, 8.1], "r²SCAN+rVV10": [0.34, 0.68, 5.6, 6.9, 7.9], "optB88-vdW": [0.27, 0.64, 6.1, 7.3, 8.2], "RPBE": [0.28, 0.64, 6.1, 7.3, 8.2], "bonds_at_the_saddle": "C–H 1.56 Å", "log10_prefactor": 12.9}, {"step": "CH* + C* → CHC*", "times": "3/2", "rev-vdW-DF2": [0.3, 1.35, -1.4, 1.1, 2.9], "r²SCAN+rVV10": [0.41, 1.48, -2.8, 0.0, 1.9], "optB88-vdW": [0.32, 1.36, -1.5, 1.1, 2.8], "RPBE": [0.26, 1.31, -0.9, 1.5, 3.2], "bonds_at_the_saddle": "C–C 2.12 Å", "log10_prefactor": 13.0}]}, {"dose": "(CH3)3CNH2", "sum": "3/8 (CH3)3CNH2(g) + 27/8 C2* → 3/8 CH3CCH(g) + 3/8 HCN(g) + 9/4 CCHC*", "steps": [{"step": "(CH3)3CNH2(g) → (CH3)3CNH2*", "times": "3/8", "rev-vdW-DF2": [-1.44, 0.0, 5.0, 4.9, 4.9], "r²SCAN+rVV10": [-1.65, 0.0, 5.0, 4.9, 4.9], "optB88-vdW": [-1.48, 0.0, 5.0, 4.9, 4.9], "RPBE": [-0.3, 0.0, 3.5, 3.1, 2.9]}, {"step": "(CH3)3CNH2* → CH3C(CH2)(CH3)NH2* + H*", "times": "3/8", "rev-vdW-DF2": [-0.31, 0.57, 7.8, 8.6, 9.2], "r²SCAN+rVV10": [-0.42, 0.56, 7.9, 8.7, 9.3], "optB88-vdW": [-0.15, 0.69, 6.5, 7.5, 8.3], "RPBE": [0.06, 0.85, 4.8, 6.2, 7.1], "bonds_at_the_saddle": "C–H 1.55 Å", "log10_prefactor": 13.6}, {"step": "CH3C(CH2)(CH3)NH2* → CH3C(CH)(CH3)NH2* + H*", "times": "3/8", "rev-vdW-DF2": [-0.33, 0.34, 10.5, 11.0, 11.4], "r²SCAN+rVV10": [-0.37, 0.36, 10.3, 10.9, 11.2], "optB88-vdW": [-0.25, 0.38, 10.1, 10.7, 11.1], "RPBE": [-0.23, 0.39, 10.0, 10.6, 11.0], "bonds_at_the_saddle": "C–H 1.64 Å", "log10_prefactor": 14.0}, {"step": "CH3C(CH)(CH3)NH2* → CH3C(C)(CH3)NH2* + H*", "times": "3/8", "rev-vdW-DF2": [-0.56, 0.24, 11.4, 11.7, 11.9], "r²SCAN+rVV10": [-0.64, 0.22, 11.5, 11.8, 12.0], "optB88-vdW": [-0.51, 0.27, 11.0, 11.4, 11.7], "RPBE": [-0.52, 0.29, 10.8, 11.2, 11.5], "bonds_at_the_saddle": "C–H 1.58 Å", "log10_prefactor": 13.7}, {"step": "CH3C(C)(CH3)NH2* → CH3C(C)CH3* + NH2*", "times": "3/8", "rev-vdW-DF2": [-0.39, 0.97, 4.0, 5.7, 6.8], "r²SCAN+rVV10": [-0.44, 1.0, 3.6, 5.4, 6.6], "optB88-vdW": [-0.38, 0.95, 4.1, 5.8, 7.0], "RPBE": [-0.31, 1.05, 3.1, 4.9, 6.2], "bonds_at_the_saddle": "C–N 2.08 Å", "log10_prefactor": 14.2}, {"step": "CH3C(C)CH3* → CH3C(C)CH2* + H*", "times": "3/8", "rev-vdW-DF2": [-0.27, 0.71, 6.5, 7.6, 8.3], "r²SCAN+rVV10": [-0.39, 0.73, 6.3, 7.4, 8.2], "optB88-vdW": [-0.12, 0.83, 5.3, 6.5, 7.5], "RPBE": [-0.04, 0.87, 4.8, 6.2, 7.2], "bonds_at_the_saddle": "C–H 1.57 Å", "log10_prefactor": 13.8}, {"step": "CH3C(C)CH2* → CH3C(C)CH* + H*", "times": "3/8", "rev-vdW-DF2": [-0.24, 0.34, 10.6, 11.1, 11.4], "r²SCAN+rVV10": [-0.27, 0.34, 10.6, 11.0, 11.4], "optB88-vdW": [-0.2, 0.38, 10.1, 10.7, 11.1], "RPBE": [-0.22, 0.36, 10.4, 10.9, 11.2], "bonds_at_the_saddle": "C–H 1.59 Å", "log10_prefactor": 14.0}, {"step": "CH3C(C)CH* → CH3C(C)C* + H*", "times": "3/8", "rev-vdW-DF2": [0.07, 0.63, 7.6, 8.6, 9.3], "r²SCAN+rVV10": [0.05, 0.65, 7.5, 8.5, 9.2], "optB88-vdW": [0.16, 0.71, 6.8, 7.9, 8.7], "RPBE": [0.14, 0.7, 6.9, 8.0, 8.7], "bonds_at_the_saddle": "C–H 1.66 Å", "log10_prefactor": 14.2}, {"step": "CH3C(C)C* → CH3CC* + C*", "times": "3/8", "rev-vdW-DF2": [-0.26, 0.82, 5.0, 6.5, 7.6], "r²SCAN+rVV10": [-0.4, 0.82, 5.1, 6.6, 7.6], "optB88-vdW": [-0.23, 0.82, 5.0, 6.5, 7.6], "RPBE": [-0.21, 0.84, 4.9, 6.4, 7.5], "bonds_at_the_saddle": "C–C 2.05 Å", "log10_prefactor": 13.8}, {"step": "NH2* → NH* + H*", "times": "3/8", "rev-vdW-DF2": [-0.68, 0.69, 7.2, 8.2, 9.0], "r²SCAN+rVV10": [-0.77, 0.69, 7.2, 8.2, 9.0], "optB88-vdW": [-0.62, 0.75, 6.6, 7.7, 8.5], "RPBE": [-0.55, 0.79, 6.1, 7.3, 8.2], "bonds_at_the_saddle": "N–H 1.36 Å", "log10_prefactor": 14.3}, {"step": "NH* → H* + N*", "times": "3/8", "rev-vdW-DF2": [-0.18, 1.07, 3.3, 5.1, 6.3], "r²SCAN+rVV10": [-0.25, 1.1, 3.0, 4.8, 6.1], "optB88-vdW": [-0.13, 1.12, 2.9, 4.7, 6.0], "RPBE": [-0.15, 1.09, 3.2, 5.0, 6.2], "bonds_at_the_saddle": "N–H 1.44 Å", "log10_prefactor": 14.5}, {"step": "CH3CC* + H* → CH3CCH*", "times": "3/8", "rev-vdW-DF2": [0.12, 0.76, 5.4, 6.8, 7.8], "r²SCAN+rVV10": [0.2, 0.81, 4.8, 6.3, 7.4], "optB88-vdW": [0.07, 0.75, 5.4, 6.8, 7.8], "RPBE": [0.08, 0.75, 5.5, 6.9, 7.9], "bonds_at_the_saddle": "C–H 1.59 Å", "log10_prefactor": 13.5}, {"step": "CH3CCH* → CH3CCH(g)", "times": "3/8", "rev-vdW-DF2": [3.1, 3.1, -15.6, -9.9, -5.9], "r²SCAN+rVV10": [3.38, 3.38, -18.5, -12.3, -8.0], "optB88-vdW": [2.91, 2.91, -13.5, -8.2, -4.5], "RPBE": [2.11, 2.11, -5.0, -1.2, 1.5], "log10_prefactor": 17.4}, {"step": "C2* + H* → CHC*", "times": "27/8", "rev-vdW-DF2": [-0.48, 0.82, 4.7, 6.3, 7.4], "r²SCAN+rVV10": [-0.42, 0.89, 4.1, 5.7, 6.9], "optB88-vdW": [-0.52, 0.83, 4.7, 6.3, 7.3], "RPBE": [-0.55, 0.82, 4.8, 6.3, 7.4], "bonds_at_the_saddle": "C–H 1.60 Å", "log10_prefactor": 13.5}, {"step": "CHC* → CH* + C*", "times": "9/8", "rev-vdW-DF2": [-0.3, 1.04, 2.1, 3.9, 5.3], "r²SCAN+rVV10": [-0.41, 1.07, 1.8, 3.7, 5.1], "optB88-vdW": [-0.32, 1.03, 2.2, 4.0, 5.4], "RPBE": [-0.26, 1.05, 2.0, 3.9, 5.2], "bonds_at_the_saddle": "C–C 2.12 Å", "log10_prefactor": 13.1}, {"step": "CH* → C* + H*", "times": "3/4", "rev-vdW-DF2": [0.05, 0.84, 5.2, 6.6, 7.6], "r²SCAN+rVV10": [-0.04, 0.82, 5.4, 6.8, 7.8], "optB88-vdW": [0.11, 0.9, 4.6, 6.1, 7.2], "RPBE": [0.12, 0.9, 4.7, 6.2, 7.2], "bonds_at_the_saddle": "C–H 1.62 Å", "log10_prefactor": 14.1}, {"step": "CHC* + C* → CCHC*", "times": "9/4", "rev-vdW-DF2": [0.33, 1.23, 0.0, 2.3, 3.9], "r²SCAN+rVV10": [0.47, 1.34, -1.1, 1.4, 3.1], "optB88-vdW": [0.3, 1.25, -0.1, 2.2, 3.8], "RPBE": [0.27, 1.23, 0.1, 2.3, 3.9], "bonds_at_the_saddle": "C–C 1.90 Å", "log10_prefactor": 13.1}, {"step": "CH* + N* → HCN*", "times": "3/8", "rev-vdW-DF2": [1.1, 1.74, -5.2, -1.9, 0.4], "r²SCAN+rVV10": [1.22, 1.9, -6.9, -3.3, -0.8], "optB88-vdW": [1.12, 1.76, -5.4, -2.1, 0.2], "RPBE": [1.07, 1.7, -4.8, -1.6, 0.6], "bonds_at_the_saddle": "C–N 1.88 Å", "log10_prefactor": 13.4}, {"step": "HCN* → HCN(g)", "times": "3/8", "rev-vdW-DF2": [2.05, 2.05, -4.6, -0.9, 1.7], "r²SCAN+rVV10": [2.3, 2.3, -7.3, -3.1, -0.2], "optB88-vdW": [1.86, 1.86, -2.7, 0.7, 3.1], "RPBE": [1.21, 1.21, 4.3, 6.4, 8.0], "log10_prefactor": 17.1}]}]}, "competing_reactions": {"fastest_steps_of_each_reactant_and_ligand": {"Ru(CH2CHCHCH2)(CO)3*": [{"step": "Ru(CH2CHCHCH2)(CO)3* → Ru(CH2CHCHCH)(CO)3* + H*", "rev-vdW-DF2": [-0.32, 0.29, 11.2, 11.6, 11.8], "r²SCAN+rVV10": [-0.36, 0.3, 11.1, 11.5, 11.8], "optB88-vdW": [-0.26, 0.34, 10.7, 11.1, 11.4], "RPBE": [-0.28, 0.33, 10.8, 11.3, 11.6], "bonds_at_the_saddle": "C–H 1.58 Å", "log10_prefactor": 14.1}, {"step": "Ru(CH2CHCHCH2)(CO)3* → Ru(CO)3* + CH2CHCHCH2*", "values": "as above"}, {"step": "Ru(CH2CHCHCH2)(CO)3* → Ru(CH2CHCHCH2)(CO)2* + CO*", "rev-vdW-DF2": [0.14, 0.7, 6.7, 8.0, 8.9], "r²SCAN+rVV10": [0.19, 0.76, 6.1, 7.5, 8.5], "optB88-vdW": [0.03, 0.7, 6.7, 8.0, 8.9], "RPBE": [-0.37, 0.67, 7.0, 8.2, 9.1], "bonds_at_the_saddle": "Ru–C 2.83 Å", "log10_prefactor": 14.2}, {"step": "Ru(CH2CHCHCH2)(CO)3* → Ru(CH2CHCHCH2)(CO)3(g)", "rev-vdW-DF2": [4.23, 4.23, -26.1, -18.2, -12.6], "r²SCAN+rVV10": [4.88, 4.88, -33.1, -23.9, -17.5], "optB88-vdW": [4.0, 4.0, -23.8, -16.2, -10.9], "RPBE": [1.61, 1.61, 1.8, 4.8, 7.0], "log10_prefactor": 19.0}], "(CH3)3CNH2*": [{"step": "(CH3)3CNH2* → CH3C(CH2)(CH3)NH2* + H*", "values": "as above"}, {"step": "(CH3)3CNH2* → (CH3)3CNH2(g)", "rev-vdW-DF2": [1.44, 1.44, 2.4, 4.9, 6.7], "r²SCAN+rVV10": [1.65, 1.65, 0.2, 3.1, 5.1], "optB88-vdW": [1.48, 1.48, 1.9, 4.5, 6.3], "RPBE": [0.3, 0.3, 13.0, 13.1, 13.1], "log10_prefactor": 17.6}], "CH2CHCHCH2*": [{"step": "CH2CHCHCH2* → CH2CHCHCH* + H*", "rev-vdW-DF2": [-0.31, 0.34, 10.3, 10.8, 11.1], "r²SCAN+rVV10": [-0.34, 0.34, 10.3, 10.7, 11.1], "optB88-vdW": [-0.27, 0.37, 9.9, 10.5, 10.9], "RPBE": [-0.28, 0.36, 10.0, 10.6, 11.0], "bonds_at_the_saddle": "C–H 1.56 Å", "log10_prefactor": 13.7}, {"step": "CH2CHCHCH2* → CH2CHCHCH2(g)", "values": "as above"}], "CO*": [{"step": "CO* → CO(g)", "rev-vdW-DF2": [2.03, 2.03, -5.3, -1.7, 0.8], "r²SCAN+rVV10": [2.22, 2.22, -7.3, -3.4, -0.6], "optB88-vdW": [1.99, 1.99, -4.8, -1.3, 1.1], "RPBE": [1.65, 1.65, -1.2, 1.7, 3.7], "log10_prefactor": 16.2}, {"step": "CO* → C* + O*", "values": "as above"}]}, "the_precursor_alone": {"about": "One dose and purge of the precursor on the clean face at 400 °C, in rev-vdW-DF2's simulation.", "gases_given_off_less_taken_up_per_nm2": {"CO(g)": 12, "H2(g)": 9.3, "Ru(CH2CHCHCH2)(CO)3(g)": -4.0, "CH2CHCHCH2(g)": 0.0082}, "left_on_each_nm2": {"CCHC*": 5.3}, "one_of_its_routes": "Ru(CH2CHCHCH2)(CO)3(g) → Ru(s) + 4/3 CCHC* + 3 CO(g) + 7/3 H2(g)", "steps": [{"step": "Ru(CH2CHCHCH2)(CO)3(g) → Ru(CH2CHCHCH2)(CO)3*", "values": "as above"}, {"step": "Ru(CH2CHCHCH2)(CO)3* → Ru(CH2CHCHCH)(CO)3* + H*", "values": "as above"}, {"step": "Ru(CH2CHCHCH)(CO)3* → Ru(CO)3* + CH2CHCHCH*", "rev-vdW-DF2": [-0.12, 0.56, 7.6, 8.8, 9.6], "r²SCAN+rVV10": [-0.13, 0.67, 6.5, 7.8, 8.7], "optB88-vdW": [-0.06, 0.49, 8.3, 9.4, 10.1], "RPBE": [-0.17, 0.18, 11.7, 12.1, 12.4], "bonds_at_the_saddle": "Ru–C 2.83 Å", "log10_prefactor": 13.7}, {"step": "Ru(CO)3* → Ru(CO)2* + CO*", "values": "as above"}, {"step": "CH2CHCHCH* → CHCHCHCH* + H*", "rev-vdW-DF2": [-0.45, 0.32, 10.6, 10.9, 11.2], "r²SCAN+rVV10": [-0.52, 0.28, 11.0, 11.2, 11.4], "optB88-vdW": [-0.28, 0.48, 8.9, 9.5, 10.0], "RPBE": [-0.29, 0.47, 9.0, 9.6, 10.0], "bonds_at_the_saddle": "C–H 1.46 Å", "log10_prefactor": 13.7}, {"step": "Ru(CO)2* → Ru(CO)* + CO*", "values": "as above"}, {"step": "CHCHCHCH* → CHCHCHC* + H*", "rev-vdW-DF2": [-0.36, 0.24, 11.6, 11.9, 12.1], "r²SCAN+rVV10": [-0.41, 0.23, 11.7, 12.0, 12.2], "optB88-vdW": [-0.34, 0.26, 11.3, 11.7, 11.9], "RPBE": [-0.34, 0.25, 11.4, 11.8, 12.0], "bonds_at_the_saddle": "C–H 1.58 Å", "log10_prefactor": 14.0}, {"step": "CHCHCHC* → CHCHC* + CH*", "rev-vdW-DF2": [-0.01, 0.83, 4.5, 6.0, 7.0], "r²SCAN+rVV10": [-0.1, 0.87, 4.0, 5.6, 6.7], "optB88-vdW": [-0.03, 0.85, 4.3, 5.8, 6.9], "RPBE": [0.0, 0.84, 4.3, 5.9, 7.0], "bonds_at_the_saddle": "C–C 1.91 Å", "log10_prefactor": 13.3}, {"step": "CHCHC* → CCHC* + H*", "rev-vdW-DF2": [0.09, 0.65, 7.6, 8.6, 9.3], "r²SCAN+rVV10": [0.06, 0.66, 7.5, 8.5, 9.2], "optB88-vdW": [0.17, 0.73, 6.7, 7.9, 8.7], "RPBE": [0.14, 0.7, 7.0, 8.1, 8.9], "bonds_at_the_saddle": "C–H 1.67 Å", "log10_prefactor": 14.3}, {"step": "Ru(CO)* → Ru* + CO*", "values": "as above"}, {"step": "CO* → CO(g)", "times": "3", "values": "as above"}, {"step": "CH* → C* + H*", "times": "1/3", "values": "as above"}, {"step": "2 CH* → C2H2*", "times": "1/3", "rev-vdW-DF2": [0.42, 1.22, -0.2, 2.1, 3.7], "r²SCAN+rVV10": [0.53, 1.34, -1.6, 1.0, 2.7], "optB88-vdW": [0.45, 1.23, -0.4, 2.0, 3.6], "RPBE": [0.38, 1.17, 0.3, 2.5, 4.1], "bonds_at_the_saddle": "C–C 2.09 Å", "log10_prefactor": 12.8}, {"step": "C2H2* → CHC* + H*", "times": "1/3", "rev-vdW-DF2": [-0.07, 0.68, 7.3, 8.3, 9.1], "r²SCAN+rVV10": [-0.15, 0.65, 7.6, 8.6, 9.4], "optB88-vdW": [-0.02, 0.73, 6.7, 7.9, 8.8], "RPBE": [-0.01, 0.74, 6.6, 7.8, 8.7], "bonds_at_the_saddle": "C–H 1.59 Å", "log10_prefactor": 14.3}, {"step": "CHC* + C* → CCHC*", "times": "1/3", "values": "as above"}, {"step": "2 H* → H2*, with no saddle by assumption", "times": "7/3", "note": "Many starts of H2* fell apart as they relaxed on the learned potential PET-MAD, so the simulation lets it split and rejoin with no saddle, beside any path that has one. DFT didn't test that.", "reaction_energy_eV": {"rev-vdW-DF2": 0.71, "r²SCAN+rVV10": 0.77, "optB88-vdW": 0.67, "RPBE": 0.66}}, {"step": "H2* → H2(g)", "times": "7/3", "rev-vdW-DF2": [0.52, 0.52, 9.1, 9.9, 10.5], "r²SCAN+rVV10": [0.69, 0.69, 7.3, 8.5, 9.3], "optB88-vdW": [0.44, 0.44, 9.9, 10.6, 11.1], "RPBE": [0.28, 0.28, 11.6, 12.0, 12.3], "log10_prefactor": 14.5}, {"step": "Ru* → Ru(s)", "values": "as above"}]}, "by_thermodynamics": {"about": "Each reactant's most favourable overall reaction by itself or with the film, whatever its rate, among the calculated solids and this network's gases, by rev-vdW-DF2's free energy at 300 °C.", "Ru(CH2CHCHCH2)(CO)3": {"reaction": "Ru(CH2CHCHCH2)(CO)3(g) → Ru(s) + 4 C(s) + 3/2 CO2(g) + 3/2 CH4(g)", "electronic energy, and free energy at 200, 300 and 400 °C with each gas at 1 bar, in eV": {"rev-vdW-DF2": [-3.34, -4.27, -4.46, -4.63], "r²SCAN+rVV10": [-3.41, -4.34, -4.52, -4.7], "optB88-vdW": [-3.26, -4.19, -4.38, -4.55], "RPBE": [-2.63, -3.57, -3.75, -3.92]}, "agreement": "The functionals agree on the sign at 300 °C, where they differ by up to 0.77 eV, or 18% of its mean size."}, "(CH3)3CNH2": {"reaction": "(CH3)3CNH2(g) → 5/4 C(s) + 1/2 N2(g) + 11/4 CH4(g)", "electronic energy, and free energy at 200, 300 and 400 °C with each gas at 1 bar, in eV": {"rev-vdW-DF2": [-0.53, -2.19, -2.48, -2.77], "r²SCAN+rVV10": [-0.49, -2.15, -2.44, -2.73], "optB88-vdW": [-0.62, -2.29, -2.58, -2.87], "RPBE": [-0.92, -2.58, -2.88, -3.17]}, "agreement": "The functionals agree on the sign at 300 °C, where they differ by up to 0.44 eV, or 17% of its mean size."}}, "decomposition_in_the_gas": {"method": "Single points in Gaussian bases in our DFT code, on PBE0-D3(BJ) structures, for the single steps that a search with the learned potential OrbMol-v2 found likeliest. Saddles have transition-state theory's rates, and bonds that break without one a ceiling, from rejoining at every collision. The rates are for 10 Pa of the vapour in 100 Pa of N2, and are forward ones alone, so less is lost where the products rejoin. Surfaces, chains and routes of several steps aren't counted, and can be far faster. Against 5 measured rates of silanes' and aluminium alkyls' eliminations at high pressure, the rates were off by a mean factor of 18.1 in ωB97M-V, 19.8 in PBE0-D3(BJ) and 86.0 in r²SCAN-D4. As free-energy barriers, in ωB97M-V, 8 differences between them of over 0.2 eV (0.68 on average) were 29% off, and 100% had the right sign. So ωB97M-V missed our pass mark (tenfold, with differences under 50% off and 85% right in sign). No transition metal's rate was checked, nor the slowing at low pressure. These rates aren't in the simulation.", "Ru(CH2CHCHCH2)(CO)3": {"fastest_at_400_°C": "Ru(CH2CHCHCH2)(CO)3 → Ru(CH2CHCHCH2)(CO)2 + CO", "log10 of a ceiling on the calculated channels' forward rate per second at 200, 300 and 400 °C": {"ωB97M-V": [0.9, 3.8, 5.4], "PBE0-D3(BJ)": [-1.2, 2.2, 4.4], "r²SCAN-D4": [-1.7, 1.8, 4.2], "ωB97M(2)": [-0.8, 2.5, 4.7], "CCSD(T)": [0.4, 3.5, 5.2]}}, "(CH3)3CNH2": {"fastest_at_400_°C": "(CH3)3CNH2 → CH3C(CH3)NH2 + CH3", "log10 of a ceiling on the calculated channels' forward rate per second at 200, 300 and 400 °C": {"ωB97M-V": [-17.9, -11.6, -7.0], "PBE0-D3(BJ)": [-16.1, -9.9, -5.6], "r²SCAN-D4": [-13.8, -7.9, -3.9], "ωB97M(2)": [-18.6, -12.3, -7.6], "CCSD(T)": [-18.3, -11.8, -7.1]}}}}, "simulated_growth": {"about": "Simulated every 25 °C. Growth is the metal's atoms a nm² in the last cycle, and counts from 0.15. It's unlimited, as in chemical vapour deposition, if it's over 30 or if a dose of the precursor by itself still deposits over a quarter as much after 200 to 1,900 s of it, on the shared steps, which lack any traps or routes that this cycle's add. That deposit may then still be changing, by tenfold or more. What one reactant deposits otherwise is named at about that share, and etching is a net loss of the metal. Such rates assume an endless supply of gas. Self-limited growth needn't be saturated, since the cycle may clear the residues that stop a reactant by itself. A window is where growth is self-limited, the metal's share of the deposit is within 9 at.% of the film's, the precursor doesn't go on depositing with its residues, and no foreign solid is named. One is named only if it's favoured at the end of every dose (in unlimited growth, of the precursor's), among the elements and the incomplete set of compounds, nearly all binary, that were calculated. The face also has to hold over one atom a nm² of each of its foreign elements, even if only in whole ligands, so a solid may be favoured within a window too. Of several, the one that gains most for each of its atoms is named, though another may be more stable. All four functionals put every checked deposition from a halide, a carbonyl or RuO4 too far uphill, by about half of its enthalpy's mean size, so a lack of growth, or etching, may be false even where they agree.", "doubt": "As the precursor lands, a ligand already lets go of much of its hold on the metal, so its binding includes that, and its first barriers aren't those of the whole molecule. Whether a search finds such a form is partly chance, and can make similar precursors' binding differ by over 2 eV. The precursor's carbon has no sink in the model's main runs, so any that stays shuts the face, and limits the growth by assumption. A lack of deposition by the precursor alone, or a window's upper end, is therefore no sign that it's stable. In the other limit, if its carbon can also become graphite with no barrier, which may be too easy, the precursor alone first goes on depositing at 250 °C in rev-vdW-DF2. Only bare C atoms and chains become graphite, so any other fragments can jam the face, and delay that by over 100 K.", "rev-vdW-DF2": {"outcomes": {"50 to 600 °C": "no growth of Ru, with solid C favoured", "625 °C": "no growth of Ru, with solid C favoured; the precursor by itself deposits more if its residues can form RuC (which is unstable to its elements at 300 °C, and so stands for an impure film)", "650 °C": "unlimited growth, with solid C favoured; the precursor by itself deposits more if its residues can form RuC (which is unstable to its elements at 300 °C, and so stands for an impure film)"}, "°C": [100, 150, 200, 250, 300, 350, 400], "Ru in a cycle": [0, 0, 0, 0, 0, 0, 0], "Ru from the precursor alone, with no sink for its carbon": [0, 0, 0, 0, 0, 0, 0], "Ru from the precursor alone, if its residues can form solids, and its carbon graphite, with no barrier": [0.025, 0, 0, 5.3, 5.7, 14, 120], "C left in broken ligands by its first dose": [8.1, 15, 16, 16, 16, 16, 16], "at_400_°C_where_the_cycles_give_no_growth": {"left_on_each_nm2": {"CCHC*": 5.3}, "most_limiting_step": "None was found within a few cycles, but making C2H2* → C2H2(g) ten times faster both ways helps later. Over the last 20 of 200 more cycles the mean growth is 0.00017 with that haste, and 6.9e-06 without. No other step was followed so long."}}, "r²SCAN+rVV10": {"outcomes": {"50 to 650 °C": "no growth of Ru, with solid C favoured"}, "°C": [100, 150, 200, 250, 300, 350, 400], "Ru in a cycle": [0, 0, 0, 0, 0, 0, 0], "Ru from the precursor alone, with no sink for its carbon": [0.024, 0, 0, 0, 0, 0, 0], "Ru from the precursor alone, if its residues can form solids, and its carbon graphite, with no barrier": [0.024, 0, 0, 5.3, 5.4, 7.7, 42], "C left in broken ligands by its first dose": [7.7, 11, 16, 16, 16, 16, 16], "at_400_°C_where_the_cycles_give_no_growth": {"left_on_each_nm2": {"CCHC*": 5.3}, "most_limiting_step": "None was found within a few cycles, but making C2H2* → C2H2(g) ten times faster both ways helps later. Over the last 20 of 200 more cycles the mean growth is 2.4e-05 with that haste, and 2.5e-06 without. No other step was followed so long."}}, "optB88-vdW": {"outcomes": {"50 to 550 °C": "no growth of Ru, with solid C favoured", "575 °C": "no growth of Ru, with solid C favoured; the precursor by itself deposits more if its residues can form RuC (which is unstable to its elements at 300 °C, and so stands for an impure film)", "600 to 650 °C": "unlimited growth, with solid C favoured; the precursor by itself deposits more if its residues can form RuC (which is unstable to its elements at 300 °C, and so stands for an impure film)"}, "°C": [100, 150, 200, 250, 300, 350, 400], "Ru in a cycle": [0, 0, 0, 0, 0, 0, 0], "Ru from the precursor alone, with no sink for its carbon": [0, 0, 0, 0, 0, 0, 0], "Ru from the precursor alone, if its residues can form solids, and its carbon graphite, with no barrier": [0, 0.007, 0, 5.1, 5.5, 10, 80], "C left in broken ligands by its first dose": [8.6, 15, 15, 16, 16, 16, 16], "at_400_°C_where_the_cycles_give_no_growth": {"left_on_each_nm2": {"CCHC*": 5.3}, "most_limiting_step": "C2H2* → C2H2(g), in the dose and purge of (CH3)3CNH2. Its barrier on the bare face is 3.00 eV. Made ten times faster both ways, it raises the growth a few cycles later from 0.00015 to 0.0018, the most of 8 tried that pile up no residue. Over the last 20 of 200 more cycles the mean growth is 0.0031 with that haste, and 0.00015 without."}}, "RPBE": {"outcomes": {"50 to 650 °C": "no growth of Ru, with solid C favoured"}, "°C": [100, 150, 200, 250, 300, 350, 400], "Ru in a cycle": [0, 0, 0, 0, 0, 0, 0], "Ru from the precursor alone, with no sink for its carbon": [0, 0, 0.007, 0, 0, 0, 0], "Ru from the precursor alone, if its residues can form solids, and its carbon graphite, with no barrier": [0, 0, 1.3, 5.3, 68, 990, 8400], "C left in broken ligands by its first dose": [12, 12, 12, 13, 16, 16, 15], "at_400_°C_where_the_cycles_give_no_growth": {"left_on_each_nm2": {"CCHC*": 5.0, "C2*": 0.21, "C*": 0.065}, "most_limiting_step": "Ru(CH2CHCHCH2)(CO)3* → Ru(CH2CHCHCH)(CO)3* + H*, in the dose and purge of Ru(CH2CHCHCH2)(CO)3. Its barrier on the bare face is 0.33 eV. Made ten times faster both ways, it raises the growth a few cycles later from 6.8e-06 to 6.1e-05, the most of 14 tried that pile up no residue. Over the last 20 of 200 more cycles the mean growth is 7.9e-05 with that haste, and 3.8e-06 without."}}, "rev-vdW-DF2, if every adsorbate crowds every other": {"50 to 575 °C": "no growth of Ru, with solid C favoured", "600 °C": "no growth of Ru, with solid C favoured; the precursor by itself deposits more if its residues can form RuC (which is unstable to its elements at 300 °C, and so stands for an impure film)", "625 to 650 °C": "unlimited growth, with solid C favoured; the precursor by itself deposits more if its residues can form RuC (which is unstable to its elements at 300 °C, and so stands for an impure film)"}}, "one_simulated_cycle": {"about": "Cycle 100 of rev-vdW-DF2's simulation at 400 °C, on each nm². Only the largest amounts are given.", "doses": [{"dose": "Ru(CH2CHCHCH2)(CO)3", "gases_given_off_less_taken_up": {}, "left_after_its_purge": {"CCHC*": 5.3}}, {"dose": "(CH3)3CNH2", "gases_given_off_less_taken_up": {}, "left_after_its_purge": {"CCHC*": 5.3}}]}, "simulated_window_up_to_400_°C": {"rev-vdW-DF2": "none", "r²SCAN+rVV10": "none", "optB88-vdW": "none", "RPBE": "none", "agreement": "No functional has one.", "rev-vdW-DF2, if every adsorbate crowds every other": "none"}}